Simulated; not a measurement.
{"formula": "Pb5Zr3Ti2O15", "space_group": "Cm", "property": "second-order optical susceptibility", "method": {"name": "r²SCAN perturbation theory to third order, for the electrons at low frequency with the ions held", "program": "The DFT code, with our own scripts for the figures over directions", "known_error": "In our tests on 17 crystals with gaps over 1.5 eV in r²SCAN, a main entry was typically 15% from the one measured with infrared light and at worst 3 times it, in NaNO₂, and small entries were far rougher."}, "notes": ["The response has local fields but no excitons, and keeps r²SCAN's own gap, which is about 3.4 eV on its k-mesh, though a mesh can miss the band edges.", "d is half of χ⁽²⁾, in Voigt's notation with x along a, y along b and z normal to both. Symmetry, and Kleinman's at low frequency, gives the entries that aren't listed, and all change sign in the inverted crystal.", "A powder's d is Kurtz and Perry's root mean square over orientations, which ignores phase matching. The largest d is a size, without its sign.", "Where a cation has a lone pair, as Pb, Bi and Sn can, r²SCAN can greatly overstate the polar distortion, as it did in PbTiO₃ and Sn₂P₂S₆.", "The tests that give the known error had no compound of Pb.", "The values leave out spin–orbit coupling.", "The remaining notes are on the crystal's structure and ground state.", "In a wide-gap oxide of Ti, V, Nb, Ta, Mo or W, the gap in r²SCAN is typically 0 to 15% below the measured edge of absorption, by our tests.", "With spin–orbit coupling a gap in r²SCAN is usually too narrow, so it needn't be nearer the real one than the gap without."], "caution": "The crystal's structure or ground state is in some doubt; see the notes after the results.", "values": {"powder_d_pm_per_V": 6.96, "largest_d_with_pump_and_harmonic_polarised_alike_pm_per_V": 12.3, "light_polarised_for_that_d": "at θ = 20° from z and φ = 180° from x", "d_pm_per_V": {"d33": -11.0, "d12": 4.85, "d11": -4.58, "d31": -4.34, "d13": 2.21, "d32": 0.02}, "refractive_indices_for_light_polarised": {"at θ = 11° from z and φ = 180° from x": 2.356, "at θ = 79° from z and φ = 0° from x": 2.446, "along b": 2.46}, "miller_ratio_pm_per_V": 0.061}, "measured": ["Measured on PbZr0.6Ti0.4O3 (alloy, R3m): refractive index 2.45 (film, at 800 nm, ellipsometry)."], "structure": {"cell": {"a": 17.286, "b": 5.779, "c": 7.194, "beta": 105.52}, "sites": [["Pb", "2a", 0, 0, 0], ["Pb", "2a", 0.1833, 0, 0.8013], ["Pb", "2a", 0.3999, 0, 0.6043], ["Pb", "2a", 0.5895, 0, 0.4035], ["Pb", "2a", 0.7812, 0, 0.1879], ["Zr", "2a", 0.3885, 0, 0.0543], ["Zr", "2a", 0.7892, 0, 0.6551], ["Zr", "2a", 0.9903, 0, 0.454], ["Ti", "2a", 0.1926, 0, 0.2646], ["Ti", "2a", 0.5919, 0, 0.8634], ["O", "2a", 0.0918, 0, 0.3165], ["O", "2a", 0.2809, 0, 0.1229], ["O", "2a", 0.4908, 0, 0.9157], ["O", "2a", 0.6837, 0, 0.729], ["O", "2a", 0.8813, 0, 0.5072], ["O", "4b", 0.0426, 0.2635, 0.6335], ["O", "4b", 0.1386, 0.2482, 0.021], ["O", "4b", 0.236, 0.2525, 0.4132], ["O", "4b", 0.3436, 0.2383, 0.8215], ["O", "4b", 0.4469, 0.2581, 0.2245]], "relaxed_in": "r²SCAN", "starting_structure": "a calculated one from the Materials Project"}, "ground_state": {"method": "r²SCAN", "program": "dft", "energy_above_hull_meV_per_atom": 33, "magnetic_order": "none"}, "notes_on_the_results": {"notes": ["Miller's ratio is the powder's d over the cube of the mean linear susceptibility. The run bounds its own numerical error at 0.06 pm/V in an entry of d.", "The remaining notes are on the crystal's structure and ground state.", "In a separate calculation of its elastic constants at 0 K, a strain lowered the structure's energy, so it came out mechanically unstable. These values are for it undistorted."]}, "run_times": {"this_property": ["r²SCAN DFPT Raman tensors and χ⁽²⁾ with their ground state (25 atoms, 9 k-points, 48-point k-mesh for the density and further k-points of its own for the field's response): 4.7 min on 16 vCPUs (Intel Xeon)."]}}